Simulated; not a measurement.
{"formula": "FeNiAl5", "space_group": "Amm2", "property": "plasma frequency and Fermi velocity", "method": {"name": "r²SCAN", "program": "The DFT code and BoltzTraP2 26.3.1", "known_error": "In our tests on 28 metals, its plasma frequencies missed the measured ones by 13% in the median and were mostly too high, most of all in the magnets Fe and FeSn, at 1.7 and 2.6 times the measured."}, "notes": ["BoltzTraP2 interpolated the bands from 266 irreducible k-points. The sums over the Fermi surface are at 300 K, without spin–orbit coupling. The plasma frequency is Drude's, unscreened. All electrons are taken to have one mean free path λ, which isn't calculated. Correlations that make electrons heavier are left out.", "The remaining notes are on the crystal's structure and ground state.", "r²SCAN puts the magnetic metals Cr, Fe and Co too low in energy beside many of their compounds, so one that has been made can seem unstable, most of all where that element is among its competing phases."], "values": {"plasma_frequency_eV": 1.91, "rms_fermi_velocity_1e5_m_per_s": 3.33, "resistivity_times_mean_free_path_1e-16_ohm_m2": 48.9, "lowest_plasma_frequency_eV": 1.46, "highest_plasma_frequency_eV": 2.27, "resistivity_times_mean_free_path_along_best_axis_1e-16_ohm_m2": 37.7, "resistivity_times_mean_free_path_along_worst_axis_1e-16_ohm_m2": 66.5}, "structure": {"cell": {"a": 7.598, "b": 7.631, "c": 13.252}, "sites": [["Fe", "2a", 0, 0, 0], ["Fe", "2b", 0.5, 0, 0.3331], ["Fe", "4d", 0, 0.1907, 0.7305], ["Ni", "2a", 0, 0, 0.5417], ["Ni", "2b", 0.5, 0, 0.7949], ["Ni", "4e", 0.5, 0.1864, 0.6037], ["Al", "2a", 0, 0, 0.1993], ["Al", "2b", 0.5, 0, 0.1395], ["Al", "4c", 0.1852, 0, 0.8598], ["Al", "4c", 0.2468, 0, 0.6684], ["Al", "4c", 0.3084, 0, 0.4721], ["Al", "4d", 0, 0.2088, 0.4033], ["Al", "4e", 0.5, 0.2074, 0.9318], ["Al", "8f", 0.1898, 0.2049, 0.0718], ["Al", "8f", 0.3021, 0.2045, 0.2665]], "relaxed_in": "r²SCAN", "starting_structure": "a calculated one from the Materials Project"}, "ground_state": {"method": "r²SCAN", "program": "dft", "energy_above_hull_meV_per_atom": 44, "magnetic_order": "none"}, "notes_on_the_results": {"notes": ["The plasma frequency is 2.27 eV along b, 1.92 along c and 1.46 along a, with a root mean square of 1.91. On their own k-mesh, these sums have 0.17 states per eV and atom at the Fermi level.", "The resistivity times λ is 37.7 × 10⁻¹⁶ Ω m² along b, 50.6 along c and 66.5 along a, with a harmonic mean of 48.9."]}, "run_times": {"this_property": ["r²SCAN single point with band energies, 5 runs (28 atoms, 120 k-points): from 17 s (bands at 42 k-points) to 2.4 min (bands at 320 k-points) on 16 vCPUs, summing to 5.4 min.", "BoltzTraP2, band interpolation and Boltzmann transport, 3 runs (28 atoms): from 3 s (10 bands, 100 irreducible k-points) to 4 s (9 bands, 42 irreducible k-points) on 4 vCPUs (Intel Xeon), summing to 10 s.", "Together these used 88 vCPU-minutes."]}}